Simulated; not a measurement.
{"step": "H in the N vacancy → the vacancy + H on a nearby anion, in a cell of charge +2", "site": "a vacancy of N", "place": "0.5 Å into the Si from interface 2, Si(001) under Si₃N₄", "stack": "Si₃N₄ on Si(001)", "series": ["the reactions of one N vacancy (at N244, a vacancy of N) in a stack of Si₃N₄ on Si(001), by the reagent"], "model": "The clean cell has 253 atoms and is 11.5 × 11.5 Å in the plane. It repeats 19 Å of Si and 10 Å of amorphous Si₃N₄, with no vacuum. In the plane the Si has r²SCAN's lattice constant (a = 5.444 Å). The film is one small network of about 2.9 g/cm³, which stands in for the glass. 12% of its atoms are H, which its band edges and permittivity leave out. The channel's atoms with one, two and three bonds to N number 1, 6 and 2 at interface 1, and 2, 5 and 3 at interface 2. The cell has one twofold N atom and one fourfold N atom. The cell is one of 48 networks that were annealed by switching bonds under a model of springs, with 18 H atoms on chosen sorts of site. The learned potential PET-MAD relaxed the lowest, and r²SCAN chose among eight for a low energy, a clean gap, a small field in the channel and a usual density. The cell was aged until 47 anneals and pushes with PET-MAD proposed nothing that r²SCAN put 0.01 eV lower. r²SCAN then relaxed its atoms and its period. A real interface has many local structures, and this is only one.", "method": "Plane-wave PAW DFT in our DFT code, with waves that fade out about a cutoff of 510 eV and end at 561, the one k-point (¼, ¼, ¼) and 0.01 eV of Gaussian smearing. A model of springs sketched routes for this step, with its possible partners and the sides from which they meet. A learned potential followed those, and proposed 4 routes. The meta-GGA r²SCAN took a single point at each one's top, and relaxed the ends of each, with all atoms free in a fixed lattice. It ran a climbing-image nudged elastic band of five inner images on 1 of them. The screened hybrid HSE06 then relaxed that route's ends and band again. The values in the double range-separated hybrid HISS are single points on HSE06's structures. A charge's periodic images are removed by this study's own solution of Komsa and Pasquarello's model for layered dielectrics. A band edge is the bulk's in the same functional, lined up by the potential in its layer. Every functional's start, top and end were solved with a search for lower electronic states. This is one step at one site of one model, and another mechanism can be lower. The energies have no vibrations, tunnelling or temperature.", "known_errors": "Against 10 measured activation energies of H₂'s reaction with dangling bonds and of the H's loss, with zero-point terms, HSE06 was 0.35 eV off on average (16% of their size). That missed our marks, but beat predicting no change between like cases. The others' mean misses were: HISS 0.36 eV (17%), r²SCAN 0.39 eV (18%). At the Si and Ge of a channel, its barriers counted from H₂ in the gas were on average 0.33 eV too low (21%), and its energies to free an H atom 0.48 eV too high (18%). Some of the measured barriers count from H₂ dissolved in the oxide, which could move that first error by 0.1 eV (6%) either way. Those are all in Si, SiGe, SiC or SiO₂, and no other material's, passivant's or step's energy was checked. In 162 cases drawn at random, a wider search from another seed found a top over 0.1 eV lower in r²SCAN for 11, by up to 1.05 eV (65% of its barrier). In 124 cases, VASP's r²SCAN barrier on the same structures differed by 0.01 eV on average (0.9%).", "notes": ["In HSE06 the path passes a well of at least 0.78 eV, so it is more than one step, and only one of its tops was climbed.", "In r²SCAN the path passes a well of at least 0.42 eV, so it is more than one step, and only one of its tops was climbed.", "In HSE06, HISS and r²SCAN the start has two holes in the stack's own bands, or on atoms further from the site. Its energy then may depend on this thin cell, so no barrier or reaction energy uses it.", "In HSE06, HISS and r²SCAN the end has two holes in the stack's own bands, or on atoms further from the site. Its energy then may depend on this thin cell, so no barrier or reaction energy uses it."], "conventions": "The reaction energy is the end's less the start's. Each is this route's own local minimum, with the reactants or the products side by side, and their lowest form can lie well under it. Atoms keep their numbers in the clean stack, but for added ones and the site's own H, which follow those, and z runs across the layers. Each near atom is given in one periodic image, so a bond may cross the cell's edge. An IAO charge is an atom's charge in our DFT code's intrinsic atomic orbitals. This thin cell's gap is wider than the bulk's, so it can hold a carrier on atoms that it would leave in a thick layer.", "bonds_in_HSE06": {"broken": ["Si1–N246", "Si6–H254"], "formed": ["Si1–Si6", "N246–H254"]}, "paths": {"HSE06": {"distance_along_it_angstrom": [0.0, 1.46, 2.8, 4.36, 6.0, 7.56, 8.81], "uncorrected_energy_eV": [0.0, 0.44, 0.99, 0.01, 0.79, -0.27, -1.32], "lengths_angstrom": {"Si1–Si6": [3.45, 3.42, 3.45, 3.4, 2.4, 2.39, 2.39], "Si1–N246": [1.83, 1.79, 1.81, 1.81, 2.97, 3.15, 3.16], "Si1–H254": [1.93, 1.52, 1.84, 3.02, 3.34, 2.84, 3.39], "Si6–H254": [1.51, 2.54, 3.71, 4.93, 4.66, 4.55, 5.43], "N246–H254": [3.54, 2.73, 2.25, 3.06, 2.68, 1.16, 1.01]}}, "r²SCAN": {"distance_along_it_angstrom": [0.0, 1.47, 2.71, 4.23, 5.53, 7.1, 8.51], "uncorrected_energy_eV": [0.0, 0.8, 1.37, 0.41, 0.82, 0.57, -1.22], "lengths_angstrom": {"Si1–Si6": [3.42, 3.41, 3.35, 3.32, 2.46, 2.39, 2.39], "Si1–N246": [1.84, 1.8, 1.82, 1.82, 2.65, 3.16, 3.16], "Si1–H254": [1.9, 1.53, 1.84, 2.98, 3.24, 2.86, 3.37], "Si6–H254": [1.52, 2.63, 3.63, 4.87, 4.61, 4.5, 5.42], "N246–H254": [3.5, 2.73, 2.27, 3.0, 2.77, 1.45, 1.01]}}}, "hydrogen's_vibrations_in_r²SCAN": {"moving_atoms_with_all_others_held": ["H254"], "harmonic_modes_per_cm": {"start": [526, 688, 1874], "top": ["550i", 794, 1835], "end": [430, 1086, 3380]}, "zero_point_energy_to_add_eV": {"barrier": {"H": -0.028, "D": -0.02}, "reverse_barrier": {"H": -0.141, "D": -0.099}, "reaction_energy": {"H": 0.112, "D": 0.079}}}, "electrons_in_HSE06": {"gap of Si, eV": 1.13, "start": {"iao_charges": {"H254": -0.16, "Si169": 1.09, "Si1": 0.46, "Si6": 0.6, "N246": -1.11}}, "top": {"iao_charges": {"H254": 0.03, "Si169": 1.11, "Si1": 0.41, "Si6": 0.61, "N246": -1.09}, "localised orbitals over the valence edge of Si": [{"eV": 0.28, "spin": "both", "filling": 0.0, "largest_shares": {"Si6": 0.28, "Si1": 0.09, "N125": 0.06, "Si169": 0.05}}]}, "end": {"iao_charges": {"H254": 0.29, "Si169": 1.15, "Si1": -0.07, "Si6": 0.46, "N246": -1.05}}}, "ends_in_HSE06": {"start": [{"atom": "H254", "bonds_angstrom": {"Si6": 1.514}}, {"atom": "Si169", "bonds_angstrom": {"N241": 1.742, "N249": 1.744, "N198": 1.798, "Si1": 2.404}, "bond_angles_degrees": [89.4, 92.8, 101.1, 104.9, 119.7, 143.4]}, {"atom": "Si1", "bonds_angstrom": {"N246": 1.831, "Si13": 2.361, "Si169": 2.404, "Si11": 2.599}, "bond_angles_degrees": [88.0, 95.5, 97.4, 98.0, 130.4, 156.3]}, {"atom": "Si6", "bonds_angstrom": {"H254": 1.514, "N125": 1.713, "Si15": 2.3, "Si14": 2.374}, "bond_angles_degrees": [96.6, 97.4, 105.2, 113.5, 120.5, 120.9]}, {"atom": "N246", "bonds_angstrom": {"Si173": 1.725, "Si167": 1.77, "Si1": 1.831}, "bond_angles_degrees": [99.5, 120.3, 129.0]}], "end": [{"atom": "H254", "bonds_angstrom": {"N246": 1.013}}, {"atom": "Si169", "bonds_angstrom": {"N249": 1.729, "N241": 1.746, "N198": 1.803, "Si1": 2.381}, "bond_angles_degrees": [89.6, 102.2, 103.5, 108.2, 122.9, 126.7]}, {"atom": "Si1", "bonds_angstrom": {"Si169": 2.381, "Si6": 2.391, "Si11": 2.411, "Si13": 2.415}, "bond_angles_degrees": [88.9, 104.1, 106.7, 109.6, 113.0, 133.4]}, {"atom": "Si6", "bonds_angstrom": {"N125": 1.743, "Si15": 2.322, "Si14": 2.362, "Si1": 2.391}, "bond_angles_degrees": [96.5, 101.3, 106.0, 117.3, 117.3, 118.9]}, {"atom": "N246", "bonds_angstrom": {"H254": 1.013, "Si173": 1.717, "Si167": 1.725}, "bond_angles_degrees": [110.5, 111.6, 126.5]}]}, "near_atoms_in_HSE06_angstrom": {"start": {"H254": [1.66, 1.84, -0.03], "Si13": [-0.44, 0.12, 1.24], "Si1": [-0.23, 1.74, -0.46], "Si4": [-0.26, -1.82, -0.1], "N246": [-1.36, 0.92, -1.64], "N205": [-1.35, -1.94, -1.47], "Si167": [-1.11, -0.57, -2.57], "Si25": [1.38, 0.11, 2.7], "N196": [0.51, -0.6, -3.17], "Si15": [3.35, -0.05, 1.4], "Si6": [3.15, 1.9, 0.2], "Si169": [0.8, 2.84, -2.34], "Si173": [-2.05, 2.31, -2.39], "Si11": [-0.57, 3.85, 1.01], "N198": [1.7, 1.86, -3.56], "N249": [-0.74, 3.18, -3.09], "N131": [-2.97, 3.14, -1.21], "Si18": [-4.36, 0.5, 0.9], "N237": [-2.14, -0.8, -3.95], "N125": [4.07, 1.65, -1.22], "H126": [4.41, 0.69, -1.32], "Si9": [-4.65, -1.42, -0.54], "N210": [-3.08, 1.82, -3.62], "H124": [-4.75, 1.0, -1.84], "Si14": [3.18, 4.01, 1.29], "N241": [1.71, 4.24, -2.82]}, "top, those over 0.1 Å from the start": {"H254": [0.0, 0.0, 0.0], "Si13": [-0.51, 0.06, 1.45], "Si4": [-0.25, -1.94, -0.14], "Si15": [3.22, -0.06, 1.31], "Si169": [0.93, 2.81, -2.33], "N249": [-0.65, 3.13, -3.02], "N125": [4.17, 1.65, -1.2], "Si14": [3.08, 4.04, 1.22]}, "end, those over 0.1 Å from the start": {"H254": [-2.12, 0.32, -0.96], "Si13": [-0.42, 0.29, 1.11], "Si1": [0.52, 2.21, -0.01], "Si4": [-0.25, -1.73, -0.15], "N246": [-1.57, 0.61, -1.76], "N205": [-1.31, -2.06, -1.53], "Si167": [-1.13, -0.75, -2.71], "Si15": [3.29, 0.06, 1.36], "Si6": [2.9, 2.04, 0.21], "Si173": [-2.06, 2.15, -2.34], "Si11": [-0.4, 4.1, 1.18], "N249": [-0.73, 2.99, -3.01], "N131": [-2.98, 2.96, -1.14], "N237": [-2.15, -0.89, -4.09], "N125": [3.82, 1.77, -1.24], "H126": [3.96, 0.79, -1.44]}}, "run_times": ["r²SCAN relaxation in our DFT code (253 atoms): 48 s on 16 vCPUs (AMD EPYC).", "r²SCAN single point with a search for lower states in our DFT code, 4 runs (253 atoms): 81 to 676 s each on 16 vCPUs (AMD EPYC, Intel Xeon).", "sketches of the reaction's routes from a model of springs: 3 s on 2 vCPUs (Intel Xeon).", "searches for saddles and their ends with a learned potential, and not DFT (253 atoms): 41 s on one shared H100.", "r²SCAN single point in our DFT code, 4 runs (253 atoms): 45 to 96 s each on 16 vCPUs (Intel Xeon).", "r²SCAN relaxation of a reaction's end in our DFT code, 8 runs (253 atoms): 57 to 204 s each on 16 vCPUs (AMD EPYC, Intel Xeon).", "r²SCAN elastic band in our DFT code (253 atoms): 1,139 s on 16 vCPUs (Intel Xeon).", "HSE06 relaxation in our DFT code (253 atoms): 280 s on 16 vCPUs (AMD EPYC).", "HSE06 single point with a search for lower states in our DFT code (253 atoms): 389 s on 32 vCPUs (AMD EPYC).", "HSE06 relaxation of a reaction's end in our DFT code (253 atoms): 187 s on 16 vCPUs (AMD EPYC).", "HSE06 relaxation of a reaction's end in our DFT code (253 atoms): 15 s on one H100.", "HSE06 elastic band in our DFT code (253 atoms): 5,973 s on 32 vCPUs (Intel Xeon).", "HSE06 single point with a search for lower states in our DFT code, 3 runs (253 atoms): 29 to 37 s each on one H100.", "HISS single point with a search for lower states in our DFT code, 3 runs (253 atoms): 44 to 94 s each on one H100.", "HISS single point with a search for lower states in our DFT code (253 atoms): 376 s on 32 vCPUs (AMD EPYC).", "r²SCAN displacements of hydrogen in our DFT code, 3 runs (253 atoms): 177 to 220 s each on 16 vCPUs (AMD EPYC, Intel Xeon)."]}